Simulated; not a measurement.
{"formula": "Sr2ZnAsN", "space_group": "P2_1/m", "property": "Seebeck coefficient against doping and temperature", "of": {"carriers": "holes"}, "method": {"name": "Boltzmann equation at a constant relaxation time, on r²SCAN's bands with spin–orbit coupling", "program": "The DFT code and BoltzTraP2 26.3.1", "known_error": "In our only tests with gaps over 1 eV in r²SCAN, on three oxides and TiCoSb, whose gaps reach 2.2 eV, it fell short of all 14 measured coefficients, typically by a third. Our checks add no k-points between the lines that a note describes, so a value can occasionally be off by several times what they show, above all where many bands cross near an edge, as in a supercell."}, "notes": ["Each mass is that of one parabolic band with as many holes and the same conductivity or Seebeck coefficient. Those are of the holes alone, and count the undoped crystal's own among them.", "While one sign of carrier conducts, the coefficient depends on how the relaxation time changes with energy, and not on its length. The second set of values has scattering in proportion to the density of states, which in doped crystals missed measurements by more, nearly always falling short, and sometimes had the wrong sign.", "The highest power factor is sought among the dopings of 10¹⁷ to 10²¹ per cm³ that give the coefficient the carriers' own sign, and leave the Fermi level within 0.5 eV of the gap.", "Doping only moves the Fermi level in the static crystal's bands, which is crude at 10²¹ per cm³. Phonon drag and polarons are left out, and whether the crystal can be so doped or so heated isn't calculated."], "caution": "Some of these results are doubtful; see the notes after them.", "values": {"net_doping_per_cm3": [1e+18, 1e+19, 1e+20, 1e+21], "seebeck_coefficient_microvolt_per_K": {"300 K": [437, 246, 99, 15], "600 K": [541, 345, 165, 32], "900 K": [575, 397, 208, 50]}, "seebeck_coefficient_with_scattering_by_density_of_states_microvolt_per_K": {"300 K": [376, 186, 49, 13], "600 K": [474, 279, 111, 14], "900 K": [528, 338, 156, 19]}, "seebeck_coefficient_by_axis_microvolt_per_K": {"best conducting": {"300 K": [438, 247, 100, 17], "600 K": [542, 346, 167, 35], "900 K": [586, 400, 210, 52]}, "second": {"300 K": [440, 249, 100, null], "600 K": [540, 344, 162, 2], "900 K": [548, 389, 196, 19]}, "third": {"300 K": [415, 222, 56, null], "600 K": [488, 290, 100, null], "900 K": [271, 327, 136, null]}}, "conductivity_over_relaxation_time_1e18_per_ohm_m_s": {"300 K": [0.096, 0.95, 8.4, 52], "600 K": [0.084, 0.83, 7.7, 51], "900 K": [0.078, 0.75, 7.1, 48]}, "conductivity_over_relaxation_time_by_axis_1e18_per_ohm_m_s": {"best conducting": {"300 K": [0.25, 2.5, 22, 150], "600 K": [0.22, 2.2, 21, 140], "900 K": [0.21, 2.0, 19, 130]}, "second": {"300 K": [0.028, 0.28, 2.5, 11], "600 K": [0.025, 0.25, 2.3, 11], "900 K": [0.023, 0.22, 2.0, 10]}, "third": {"300 K": [0.0092, 0.087, 0.57, null], "600 K": [0.0059, 0.057, 0.41, null], "900 K": [0.005, 0.039, 0.3, null]}}, "undoped_seebeck_coefficient_microvolt_per_K": {"600 K": 474, "900 K": 331}, "undoped_seebeck_coefficient_with_scattering_by_density_of_states_microvolt_per_K": {"600 K": 855, "900 K": 584}, "undoped_seebeck_coefficient_by_axis_microvolt_per_K": {"best conducting": {"600 K": 726, "900 K": 499}, "second": {"600 K": -410, "900 K": -267}, "third": {"600 K": -189, "900 K": -221}}, "undoped_conductivity_over_relaxation_time_1e18_per_ohm_m_s": {"600 K": 0.00032, "900 K": 0.018}, "undoped_conductivity_over_relaxation_time_by_axis_1e18_per_ohm_m_s": {"best conducting": {"600 K": 0.00072, "900 K": 0.043}, "second": {"600 K": 0.00014, "900 K": 0.0081}, "third": {"600 K": 8.1e-05, "900 K": 0.0043}}, "undoped_carriers_of_each_sign_per_cm3": {"600 K": 2800000000000000.0, "900 K": 1.8e+17}, "fermi_level_below_the_valence_band_top_eV": {"300 K": [-0.06, 0.0, 0.1, 0.41], "600 K": [-0.19, -0.07, 0.08, 0.41], "900 K": [-0.34, -0.16, 0.04, 0.4]}, "conductivity_mass_in_electron_masses": {"300 K": [0.29, 0.3, 0.34, 0.54], "600 K": [0.33, 0.34, 0.36, 0.55], "900 K": [0.38, 0.38, 0.4, 0.58]}, "seebeck_mass_in_electron_masses": {"300 K": [0.65, 0.66, 0.76, 0.49], "600 K": [0.72, 0.73, 0.76, 0.54], "900 K": [0.73, 0.73, 0.74, 0.56]}, "highest_power_factor_over_relaxation_time_1e10_W_per_m_K2_s": {"300 K": 8.1, "600 K": 21, "900 K": 32}, "doping_at_that_power_factor_per_cm3": {"300 K": 9e+19, "600 K": 1e+20, "900 K": 2e+20}, "seebeck_coefficient_at_that_power_factor_microvolt_per_K": {"300 K": 106, "600 K": 147, "900 K": 164}, "gap_of_these_bands_eV": 1.09}, "structure": {"cell": {"a": 6.885, "b": 4.024, "c": 8.589, "beta": 108.11}, "sites": [["Sr", "2e", 0.1851, 0.25, 0.3767], ["Sr", "2e", 0.2015, 0.25, 0.9665], ["Zn", "2e", 0.5355, 0.25, 0.751], ["As", "2e", 0.6789, 0.25, 0.3008], ["N", "2e", 0.8265, 0.25, 0.8278]], "relaxed_in": "r²SCAN", "starting_structure": "a calculated one from the Alexandria database"}, "ground_state": {"method": "r²SCAN", "program": "dft", "energy_above_hull_meV_per_atom": 0, "magnetic_order": "none"}, "notes_on_the_results": {"notes": ["The undoped crystal's own electrons and holes change the coefficient by 10 μV/K or more up to 10¹⁸ per cm³ at 900 K, and the second set's often at heavier doping and lower temperature too. Those values hang on the gap, and on giving electrons and holes the same relaxation time. r²SCAN usually makes a gap too narrow.", "The bands have a gap of 1.09 eV, against a gap of 1.09 eV without spin–orbit coupling.", "Within 0.3 eV of their top, the valence bands have maxima at Γ (one valley).", "The sums count the calculated bands' states within 1.2 eV of the band edges, with BoltzTraP2's limit on the Fermi function's argument (fd._FD_XMAX) set to 60. For the second set, our script finds the mean squared velocity at each energy in bins of 0.005 meV, on up to eight randomly shifted k-meshes.", "BoltzTraP2 interpolated the bands from 1,891 k-points that symmetry leaves distinct, and misses further points near the edges by about 1 meV. The crystal's lattice planes lie up to 8.2 Å apart, so each k-point near a band edge was put on a line of 12 across the zone, at right angles to those planes. As a check, the sums were repeated with lines of half as many, and with a Fourier series that is smoother from one line to the next, each time with other random shifts. That changes the given tables of Seebeck coefficients and conductivities by 5% or less, with a coefficient's size taken as at least 86 μV/K and at most 500. Any that it changes by over 5%, or doesn't give, is null, as is an axis's coefficient wherever its conductivity is. So is any mass or power factor that rests on one, or itself changes by over 10%, or whose best doping isn't settled.", "The undoped values hang on the gap, and the coefficient above all on the assumption that electrons and holes have the same relaxation time. At 600 K they hold only for a perfect crystal, since a real one's defects can outnumber so few carriers. At 300 K so few carriers cross the gap that they aren't given.", "The values without an axis are for grains of all orientations side by side. In so low a symmetry the axes are the conductivity's principal ones, which are found anew at each doping and temperature. It can conduct under 5% as well along the third as it does at best, so the coefficient there is of little use, and a few carriers of the other sign can set it.", "The remaining notes are on the crystal's structure and ground state.", "At its size, the gap in r²SCAN is typically 20 to 40% too narrow, by our tests, and can be under half the real one."]}, "run_times": {"this_property": ["r²SCAN+SOC single point with band energies, 4 runs (10 atoms, 48 k-points): from 19 s (bands at 52 k-points) to 55 s (bands at 254 k-points) on 16 vCPUs (AMD EPYC), summing to 2.9 min.", "r²SCAN+SOC single point with band energies, 6 runs (10 atoms, 48 k-points): from 41 s (bands at 209 k-points) to 2.4 min (bands at 208 k-points) on 16 vCPUs (Intel Xeon), summing to 9.1 min.", "BoltzTraP2, band interpolation and Boltzmann transport (10 atoms, 8 bands, 1,891 irreducible k-points): 2.1 min on 16 vCPUs (AMD EPYC).", "BoltzTraP2, band interpolation and Boltzmann transport, 2 runs (10 atoms, 8 bands): 34 s (1,891 irreducible k-points) and 72 s (1,591 irreducible k-points) on 4 vCPUs (AMD EPYC).", "BoltzTraP2, band interpolation and search for valleys (10 atoms, 8 bands, 646 irreducible k-points): 27 s on 4 vCPUs (AMD EPYC).", "Together these used 3.9 vCPU-hours."]}}